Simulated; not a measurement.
{"formula": "LiSr2US5", "space_group": "Cmc2_1", "property": "electric field gradients and quadrupole couplings", "method": {"name": "r²SCAN", "program": "dft", "known_error": "In our tests on 74 crystals, none a known magnet or with a U, 83 quadrupole couplings lay typically 10% from the measured ones, but small ones can be far off, and in four salts with nearly degenerate d orbitals Fe's Mössbauer splittings were mostly 1.6 to 3 times too large."}, "notes": ["The gradients are for atoms at rest. Vzz is the tensor's principal value of largest size. A coupling is the size of eQVzz/h, for the isotope's tabulated quadrupole moment Q (Stone, IAEA, INDC(NDS)-0833, 2021). A site's number counts its element's sites in the structure's order.", "Spin–orbit coupling is left out, which can move the gradients at and beside U. In our tests it moved some heavy elements' by next to nothing, and Bi's in Bi₂Se₃ by over half.", "The gradients are those of the magnetic state, whose order, uneven filling of the orbitals or slight distortion can give a site a gradient or an asymmetry that the structure's symmetry forbids. Where it makes a site's atoms differ, the largest is given. An NQR line leaves out the hyperfine field of that order, which would split it.", "The remaining notes are on the crystal's structure and ground state.", "A partly filled 5f shell has several states in r²SCAN, and a calculation can end in one that is up to 0.1 eV per atom above the lowest, with another gap and another ranking of the magnetic orders.", "The ground state's moments on uranium are the spins alone, without the orbital moments that spin–orbit coupling brings. The real moments on uranium, and their order, may be quite different, or they may vanish.", "r²SCAN puts the filled 5f levels of uranium too high and the empty ones too low, so the real gap may be much wider than r²SCAN's.", "With spin–orbit coupling a gap in r²SCAN is usually too narrow, so it needn't be nearer the real one than the gap without.", "r²SCAN can choose the wrong magnetic order, or give one to a crystal that really has none."], "caution": "Some of these results are doubtful; see the notes after them.", "values": {"sites": {"Li": {"Vzz_1e21_V_per_m2": -0.155, "asymmetry": 0.99, "isotope": "7Li", "quadrupole_coupling_size_MHz": 0.15, "highest_NQR_line_MHz": 0.086}, "Sr1": {"Vzz_1e21_V_per_m2": 4.93, "asymmetry": 0.25, "isotope": "87Sr", "quadrupole_coupling_size_MHz": 36.4, "highest_NQR_line_MHz": 6.03}, "Sr2": {"Vzz_1e21_V_per_m2": 6.97, "asymmetry": 0.44, "isotope": "87Sr", "quadrupole_coupling_size_MHz": 51.4, "highest_NQR_line_MHz": 8.43}, "U": {"Vzz_1e21_V_per_m2": null}, "S1": {"Vzz_1e21_V_per_m2": 0.75, "asymmetry": 0.65, "isotope": "33S", "quadrupole_coupling_size_MHz": 1.26, "highest_NQR_line_MHz": 0.674}, "S2": {"Vzz_1e21_V_per_m2": 1.1, "asymmetry": 0.49, "isotope": "33S", "quadrupole_coupling_size_MHz": 1.84, "highest_NQR_line_MHz": 0.958}, "S3": {"Vzz_1e21_V_per_m2": -1.06, "asymmetry": 0.2, "isotope": "33S", "quadrupole_coupling_size_MHz": 1.78, "highest_NQR_line_MHz": 0.897}, "S4": {"Vzz_1e21_V_per_m2": -2.25, "asymmetry": 0.4, "isotope": "33S", "quadrupole_coupling_size_MHz": 3.77, "highest_NQR_line_MHz": 1.94}, "S5": {"Vzz_1e21_V_per_m2": 1.61, "asymmetry": 0.48, "isotope": "33S", "quadrupole_coupling_size_MHz": 2.7, "highest_NQR_line_MHz": 1.4}}}, "structure": {"cell": {"a": 4.093, "b": 17.034, "c": 12.639}, "sites": [["Li", "4a", 0, 0.0569, 0], ["Sr", "4a", 0, 0.3807, 0.1348], ["Sr", "4a", 0, 0.4084, 0.7724], ["U", "4a", 0, 0.2857, 0.4239], ["S", "4a", 0, 0, 0.6684], ["S", "4a", 0, 0.1355, 0.4453], ["S", "4a", 0, 0.2029, 0.0584], ["S", "4a", 0, 0.2248, 0.7842], ["S", "4a", 0, 0.431, 0.396]], "relaxed_in": "r²SCAN", "starting_structure": "a calculated one from the Alexandria database"}, "ground_state": {"method": "r²SCAN", "program": "dft", "energy_above_hull_meV_per_atom": 30, "magnetic_order": "antiferromagnetic"}, "notes_on_the_results": {"notes": ["In 10²¹ V/m², Vzz comes out as +29.3 (asymmetry 0.45) at U. That isn't given as a value, since the f shell may be partly filled, and this calculation can't be relied on for which of its orbitals are filled.", "Where the asymmetry is near 1, Vzz's sign and axis say little.", "The remaining notes are on the crystal's structure and ground state.", "The ground state's band edges weren't searched for again with spin–orbit coupling, so its gap with that may be too wide."]}, "run_times": {"this_property": ["r²SCAN single point with electric field gradients (36 atoms, 72 k-points, spin-polarised): 1.8 min on 16 vCPUs (Intel Xeon)."]}}